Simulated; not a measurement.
{"material": "amorphous SiO₂/largely crystalline HfO₂ with an oxide layer of 75% Mo and 25% Ta", "family": "dipole layers between amorphous silica and largely crystalline hafnia", "design": {"dopant": "Ta", "codopant": "Mo", "share": 75}, "added_cations_1e14_per_cm2": {"Mo": 5.44, "Ta": 1.81}, "method": "Learned potentials made this structure. NEP89 quenched the two films, and PET-MAD relaxed them, and then, with every mass set to 25 u, melted the middle of the stack at 5000 K, held it at 3200 K for 4.5 ps, cooled it to 1400 K in 9 ps and then to 100 K, and relaxed it. r²SCAN at 500 eV (PAW, Γ point, dipole correction) then relaxed it for up to 12 steps, towards 0.12 eV/Å. Atoms tagged 0 stayed where the potentials put them, and those tagged 2 moved as one body. The undoped stacks' and crystalline oxides' values were calculated beforehand in the DFT code, with the same PAW files. A threshold shift is the vacuum step of a blank, which is the same stack with a layer of HfO₂, less this stack's.", "check_against_measurements": "This method missed its check: for six elements, differences between mean shifts were 0.32 V off, where 0.25 was allowed and predicting no change gives 0.44. That supports a large change's direction, and not its size. The other quantities are unchecked. No measured shift was compared for Mo.", "limits": "There is no silicon channel, gate metal or fixed charge, and the layer was put at the interface by hand. The potentials have no explicit long-range electrostatics. PET-MAD's energies favour large dipoles more than r²SCAN's do, so it probably exaggerates differences between layers. The slab's free faces can set its gap. The melt's height is fixed by an assumed volume for each oxide, which the added thickness mostly repeats.", "note": "This is one small glass. Its step scatters from glass to glass by 0.6 to 1.2 V, depending on the layer, so only the mean of many is a prediction. A state's shares are as the DFT code divides it among the atoms, and another division would give other shares.", "zero_of_the_shifts": "The blank only adds HfO₂ to HfO₂, which should shift nothing, yet its vacuum step lies 0.26 ± 0.05 V from that of the stack with no layer, for an unknown cause. So the zero of these shifts is unsure by about that much, and those from the blank were mostly more negative than the measured ones.", "threshold_shift_of_all_cells_V": {"mean": -0.42, "standard_error": 0.08, "cells": 127, "mean_from_the_stack_with_no_layer": -0.156}, "r2SCAN": {"vacuum_step_hafnia_less_silica_eV": -3.815, "slab_gap_eV": 0.229, "highest_filled_state_shares": {"O": 0.95, "Si": 0.05, "Hf": 0.0, "Ta": 0.0, "Mo": 0.0}, "lowest_empty_state_shares": {"O": 0.34, "Si": 0.0, "Hf": 0.02, "Ta": 0.03, "Mo": 0.61}, "threshold_shift_V": 2.586, "largest_force_left_eV_per_angstrom": 0.52, "dopants": {"Mo": {"effective_coordination_number": 4.19, "oxygen_bond_angstrom": 1.805, "share_of_its_oxygens_on_Si": 0.0, "share_of_its_oxygens_on_Hf": 0.32}, "Ta": {"effective_coordination_number": 5.51, "oxygen_bond_angstrom": 1.967, "share_of_its_oxygens_on_Si": 0.09, "share_of_its_oxygens_on_Hf": 0.55}}, "Si_O_Si_bridges": 48, "oxygens_on_one_Si": 1, "O_O_bonds": 0}, "structure_from_the_learned_potentials": {"cell_angstrom": [10.5, 10.5, 31.0], "elements": "O Si O O Si Si O O O O O Si O Si O Si O O Si O O O O Si Si O Si O Si O Si O O O Si Si O O Si O O O Si O Si O Si Si Si O O O Si Si O O O Si O O O O O O O Si O O O O O O O O O Hf Hf O O O O O O O O Hf O O O O O O O Hf O O O O O O Hf Hf O O O O Hf O Hf Hf O O O Hf Hf O O O O Hf O O O Hf O Hf O O O Hf Hf Hf O Hf O Hf O Hf Hf Hf Hf O O Hf O O O Ta O O O O O O O O O O O Ta O Mo O Mo O Mo O O O O O Mo Mo O Mo", "tags": "1000001100100110001011011011110010101011100100010011000011100010000010102122111222221221122212122111122111111221111212211121222222222211112211111111111111111111111111111111111", "positions_angstrom": [[8.382, 9.533, 9.772], [5.124, 1.172, 6.373], [5.323, 3.706, 8.711], [8.865, 1.651, 6.076], [7.66, 2.62, 6.595], [10.136, 1.412, 7.046], [7.535, 1.826, 12.606], [3.713, 0.507, 10.458], [8.237, 4.099, 6.343], [4.528, 6.225, 8.717], [10.397, 9.036, 12.101], [8.641, 9.618, 8.203], [7.549, 8.554, 5.352], [3.349, 1.132, 11.908], [2.928, 2.686, 11.832], [0.167, 6.698, 8.737], [8.772, 8.165, 7.501], [3.753, 8.69, 9.178], [2.828, 9.958, 9.574], [9.89, 0.076, 7.925], [9.028, 2.562, 10.542], [4.84, 1.161, 12.676], [0.75, 8.021, 7.941], [9.728, 7.651, 11.648], [0.707, 10.44, 11.556], [2.434, 0.303, 8.237], [7.258, 8.843, 10.739], [8.101, 7.828, 11.653], [2.183, 3.909, 11.116], [3.288, 4.544, 10.133], [5.025, 7.752, 8.762], [9.002, 6.321, 5.533], [6.124, 1.865, 10.439], [10.246, 2.674, 8.075], [9.083, 2.202, 12.147], [6.013, 2.256, 8.908], [10.066, 0.966, 12.418], [3.163, 4.462, 7.314], [10.425, 2.405, 9.717], [1.534, 4.806, 12.329], [6.569, 10.024, 11.584], [3.552, 1.296, 5.993], [1.809, 5.321, 7.012], [2.077, 0.337, 12.512], [9.44, 5.14, 6.561], [1.423, 5.681, 8.565], [2.34, 0.419, 6.627], [0.07, 4.932, 13.013], [8.935, 7.883, 5.893], [7.305, 10.165, 7.479], [1.622, 9.422, 10.472], [9.618, 3.62, 12.85], [4.047, 4.688, 8.706], [1.264, 8.144, 6.392], [5.156, 1.198, 8.011], [0.493, 4.634, 6.291], [6.194, 8.009, 9.855], [6.278, 1.094, 11.853], [0.58, 1.02, 10.202], [9.471, 5.82, 8.039], [0.996, 1.225, 6.221], [10.416, 8.448, 5.488], [9.93, 6.361, 12.617], [2.024, 6.709, 6.145], [6.22, 2.295, 5.883], [6.49, 9.203, 6.43], [7.465, 2.416, 8.199], [5.609, 8.139, 7.286], [10.236, 7.117, 10.198], [2.268, 9.375, 6.105], [0.917, 3.575, 10.19], [5.518, 10.246, 5.696], [4.367, 4.935, 25.598], [0.415, 4.966, 22.096], [6.851, 10.184, 23.831], [8.326, 3.184, 25.218], [8.793, 5.195, 19.248], [8.254, 9.39, 21.452], [8.005, 6.954, 15.219], [1.601, 3.181, 23.832], [4.369, 8.433, 25.595], [6.848, 3.185, 23.835], [9.574, 3.193, 23.63], [4.369, 1.434, 25.596], [8.131, 4.454, 15.574], [5.736, 4.935, 24.125], [4.326, 10.186, 23.638], [4.967, 10.029, 20.476], [0.47, 5.82, 19.639], [1.601, 6.681, 23.834], [1.927, 1.429, 25.646], [9.621, 1.436, 25.584], [9.618, 10.031, 17.115], [0.488, 4.932, 24.117], [5.687, 5.692, 16.839], [7.181, 8.436, 25.646], [1.926, 4.929, 25.647], [10.278, 8.616, 19.314], [0.128, 8.154, 21.958], [5.802, 1.642, 21.982], [10.319, 10.075, 21.115], [0.491, 8.43, 24.115], [4.323, 6.686, 23.64], [3.015, 7.95, 21.526], [2.948, 3.069, 15.031], [3.017, 5.373, 21.477], [6.716, 3.449, 21.044], [10.205, 4.826, 17.469], [1.348, 6.554, 21.286], [0.491, 1.43, 24.114], [7.182, 1.433, 25.645], [7.049, 0.263, 16.455], [2.98, 1.438, 22.001], [6.757, 0.249, 20.887], [3.366, 3.264, 21.623], [1.927, 8.432, 25.646], [8.385, 4.682, 21.297], [6.85, 6.684, 23.836], [1.604, 10.182, 23.829], [4.895, 4.562, 18.451], [6.097, 8.031, 22.007], [0.159, 5.201, 14.67], [9.62, 4.937, 25.591], [9.911, 3.143, 21.468], [9.621, 8.433, 25.586], [8.327, 6.682, 25.219], [4.321, 3.19, 23.64], [9.574, 6.685, 23.63], [7.179, 4.934, 25.648], [3.072, 3.18, 25.224], [8.328, 10.183, 25.216], [5.738, 1.434, 24.124], [9.577, 10.185, 23.63], [3.074, 10.18, 25.222], [5.706, 3.178, 14.799], [8.11, 7.48, 21.943], [0.204, 1.361, 22.014], [4.601, 6.687, 21.421], [3.073, 6.68, 25.224], [5.739, 8.435, 24.124], [3.318, 10.073, 21.526], [2.861, 4.767, 18.373], [5.701, 4.987, 22.038], [6.689, 7.509, 18.414], [5.96, 5.663, 13.854], [6.887, 1.376, 19.146], [6.116, 9.154, 14.309], [1.18, 4.048, 18.75], [5.183, 6.529, 19.452], [7.91, 6.934, 20.114], [8.159, 2.05, 21.326], [2.188, 7.82, 18.394], [1.177, 2.464, 17.617], [9.042, 1.876, 17.207], [4.669, 2.933, 17.31], [0.098, 7.443, 16.578], [0.451, 1.295, 15.116], [1.543, 10.192, 17.221], [5.513, 8.436, 16.971], [9.591, 5.864, 16.028], [4.325, 0.484, 15.617], [0.299, 1.066, 16.744], [9.811, 3.439, 19.479], [6.774, 5.621, 15.313], [6.927, 4.286, 19.143], [4.398, 2.417, 15.586], [1.646, 3.281, 20.429], [4.705, 3.41, 20.161], [9.336, 0.53, 19.542], [1.665, 10.074, 20.478], [7.376, 9.364, 18.756], [0.77, 8.586, 17.873], [5.72, 9.79, 15.803], [8.182, 6.409, 17.679], [8.194, 0.554, 18.151]]}, "structure_after_r2SCAN": {"cell_angstrom": [10.5, 10.5, 31.0], "elements": "O Si O O Si Si O O O O O Si O Si O Si O O Si O O O O Si Si O Si O Si O Si O O O Si Si O O Si O O O Si O Si O Si Si Si O O O Si Si O O O Si O O O O O O O Si O O O O O O O O O Hf Hf O O O O O O O O Hf O O O O O O O Hf O O O O O O Hf Hf O O O O Hf O Hf Hf O O O Hf Hf O O O O Hf O O O Hf O Hf O O O Hf Hf Hf O Hf O Hf O Hf Hf Hf Hf O O Hf O O O Ta O O O O O O O O O O O Ta O Mo O Mo O Mo O O O O O Mo Mo O Mo", "tags": "1000001100100110001011011011110010101011100100010011000011100010000010102122111222221221122212122111122111111221111212211121222222222211112211111111111111111111111111111111111", "positions_angstrom": [[8.371, 9.534, 9.783], [5.124, 1.172, 6.373], [5.323, 3.706, 8.711], [8.865, 1.651, 6.076], [7.66, 2.62, 6.595], [10.136, 1.412, 7.046], [7.538, 1.799, 12.588], [3.732, 0.477, 10.489], [8.237, 4.099, 6.343], [4.528, 6.225, 8.717], [10.398, 9.035, 12.105], [8.641, 9.618, 8.203], [7.549, 8.554, 5.352], [3.325, 1.116, 11.904], [2.954, 2.673, 11.828], [0.167, 6.698, 8.737], [8.772, 8.165, 7.501], [3.753, 8.69, 9.178], [2.827, 9.946, 9.563], [9.89, 0.076, 7.925], [9.002, 2.465, 10.479], [4.843, 1.142, 12.764], [0.75, 8.021, 7.941], [9.745, 7.638, 11.659], [0.713, 10.422, 11.545], [2.434, 0.303, 8.237], [7.264, 8.816, 10.74], [8.117, 7.806, 11.66], [2.196, 3.881, 11.079], [3.301, 4.527, 10.13], [5.025, 7.752, 8.762], [9.002, 6.321, 5.533], [6.078, 1.848, 10.455], [10.246, 2.674, 8.075], [9.079, 2.174, 12.085], [6.013, 2.256, 8.908], [10.081, 0.978, 12.432], [3.163, 4.462, 7.314], [10.426, 2.365, 9.692], [1.565, 4.805, 12.27], [6.558, 9.987, 11.628], [3.552, 1.296, 5.993], [1.809, 5.321, 7.012], [2.074, 0.327, 12.536], [9.44, 5.14, 6.561], [1.423, 5.681, 8.565], [2.34, 0.419, 6.627], [0.086, 4.896, 12.907], [8.935, 7.883, 5.893], [7.305, 10.165, 7.479], [1.642, 9.411, 10.489], [9.567, 3.651, 12.676], [4.047, 4.688, 8.706], [1.264, 8.144, 6.392], [5.156, 1.198, 8.011], [0.493, 4.634, 6.291], [6.182, 7.994, 9.879], [6.293, 1.064, 11.836], [0.597, 0.998, 10.209], [9.471, 5.82, 8.039], [0.996, 1.225, 6.221], [10.416, 8.448, 5.488], [9.994, 6.383, 12.688], [2.024, 6.709, 6.145], [6.22, 2.295, 5.883], [6.49, 9.203, 6.43], [7.465, 2.416, 8.199], [5.609, 8.139, 7.286], [10.244, 7.084, 10.22], [2.268, 9.375, 6.105], [0.909, 3.532, 10.198], [5.518, 10.246, 5.696], [4.426, 3.853, 25.509], [0.499, 3.881, 22.01], [6.91, 9.101, 23.741], [8.385, 2.102, 25.128], [8.869, 4.192, 19.15], [8.322, 8.301, 21.369], [7.991, 6.047, 15.259], [1.661, 2.098, 23.742], [4.428, 7.35, 25.505], [6.908, 2.103, 23.746], [9.633, 2.11, 23.541], [4.429, 0.352, 25.506], [8.338, 3.618, 15.383], [5.796, 3.853, 24.036], [4.386, 9.104, 23.548], [5.099, 8.963, 20.393], [0.606, 4.81, 19.588], [1.661, 5.598, 23.744], [1.986, 0.346, 25.556], [9.68, 0.354, 25.494], [9.729, 9.044, 17.138], [0.547, 3.849, 24.027], [5.83, 4.803, 16.758], [7.24, 7.353, 25.557], [1.985, 3.846, 25.557], [10.357, 7.604, 19.308], [0.24, 7.086, 21.899], [5.878, 0.598, 21.87], [10.416, 8.99, 21.028], [0.55, 7.348, 24.025], [4.382, 5.604, 23.55], [3.123, 6.877, 21.435], [3.192, 2.345, 14.755], [3.112, 4.292, 21.418], [6.807, 2.399, 20.885], [10.33, 3.885, 17.38], [1.455, 5.492, 21.248], [0.551, 0.348, 24.024], [7.241, 0.351, 25.556], [7.221, -0.697, 16.346], [3.084, 0.375, 21.886], [6.883, -0.779, 20.771], [3.496, 2.188, 21.461], [1.986, 7.35, 25.556], [8.463, 3.653, 21.191], [6.91, 5.601, 23.746], [1.663, 9.099, 23.739], [5.013, 3.489, 18.248], [6.148, 6.932, 21.93], [0.264, 4.836, 14.57], [9.679, 3.854, 25.502], [10.006, 2.083, 21.363], [9.681, 7.35, 25.497], [8.386, 5.6, 25.129], [4.381, 2.107, 23.551], [9.633, 5.603, 23.54], [7.239, 3.851, 25.559], [3.131, 2.098, 25.135], [8.387, 9.1, 25.126], [5.798, 0.351, 24.034], [9.636, 9.102, 23.54], [3.133, 9.098, 25.132], [5.981, 2.788, 14.698], [8.146, 6.397, 21.832], [0.285, 0.302, 21.924], [4.69, 5.597, 21.288], [3.133, 5.598, 25.135], [5.799, 7.352, 24.034], [3.435, 9.011, 21.419], [2.989, 3.731, 18.248], [5.756, 3.882, 21.928], [6.7, 6.486, 18.228], [5.982, 5.175, 13.722], [6.961, 0.378, 19.065], [6.373, 8.256, 14.178], [1.28, 3.084, 18.639], [5.257, 5.465, 19.322], [7.894, 5.89, 20.015], [8.238, 1.033, 21.245], [2.315, 6.853, 18.366], [1.274, 1.523, 17.456], [9.146, 0.888, 17.176], [4.836, 2.003, 16.906], [0.174, 6.57, 16.629], [0.496, 0.23, 15.043], [1.639, 9.264, 17.187], [5.593, 7.579, 16.819], [9.602, 4.977, 15.986], [4.624, -0.258, 15.27], [0.388, 0.095, 16.685], [9.923, 2.445, 19.385], [6.782, 4.683, 15.115], [7.043, 3.254, 18.993], [4.683, 1.676, 15.101], [1.776, 2.245, 20.293], [4.811, 2.346, 19.967], [9.375, -0.495, 19.553], [1.77, 9.025, 20.398], [7.459, 8.344, 18.61], [0.892, 7.638, 17.875], [5.875, 8.913, 15.627], [8.31, 5.469, 17.646], [8.3, -0.479, 18.091]]}, "run_times": ["melt and quench of 2 cells with the learned potential PET-MAD, 64 runs (175 atoms): 2,414 to 6,155 s each on 4 vCPUs (AMD EPYC, Intel Xeon).", "r²SCAN relaxation, 128 runs (175 atoms): 132 to 1,248 s each on 16 vCPUs (AMD EPYC, Intel Xeon).", "HSE06 single point, 4 runs (175 atoms): 655 to 1,782 s each on 16 vCPUs (AMD EPYC, Intel Xeon)."]}